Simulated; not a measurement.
{"formula": "Rb2AuBi", "space_group": "Cmcm", "property": "Bader charges", "method": {"name": "r²SCAN+rVV10, with Bader's analysis of the density", "program": "our DFT code", "known_error": "In our tests on over 100 crystals, our DFT code's and VASP's mean charges of an element differed by 0.01 e in the median, and by about 0.3 e at most, in perchlorates, where our DFT code's match a calculation with all the electrons."}, "notes": ["A Bader charge is not an oxidation state: in a salt it's usually smaller, and in an alloy it also counts how the atoms share the space.", "Our own script averages the atoms' charges, and gives any maximum of the density on a bond between two like atoms of a non-metal or metalloid to those atoms.", "The values leave out spin–orbit coupling."], "caution": "The crystal's structure or ground state is in some doubt; see the notes after the results.", "structure": {"cell": {"a": 11.088, "b": 7.94, "c": 6.935}, "sites": [["Rb", "8g", 0.1674, 0.3164, 0.25], ["Au", "4a", 0, 0, 0], ["Bi", "4c", 0, 0.7327, 0.25]], "relaxed_in": "r²SCAN+rVV10", "starting_structure": "a calculated one, made by putting other elements into a structure from the Materials Project or the Crystallography Open Database and relaxing it with the learned potential PET-OMat"}, "values": {"mean_charges_e": {"Rb": 0.73, "Au": -0.71, "Bi": -0.75}, "mean_basin_volumes_Å3": {"Rb": 31.7, "Au": 38.0, "Bi": 51.3}}, "ground_state": {"method": "r²SCAN+rVV10", "program": "our DFT code", "energy_above_hull_meV_per_atom": 0, "magnetic_order": "none"}, "notes_on_the_results": {"notes": ["The remaining notes are on the crystal's structure and ground state.", "Spin–orbit coupling narrows the gap in r²SCAN+rVV10 little, if at all. In our tests on such compounds of Pb, Bi or Po, that gap was typically 20 to 30% narrower than HSE06's, which may itself be too wide."]}, "run_times": {"this_property": ["Our DFT code, r²SCAN+rVV10 single point with Bader charges (8 atoms, 144 k-points): 34 s on 4 vCPUs (Intel Xeon)."]}}